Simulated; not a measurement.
{"formula": "Ag5AuF6", "space_group": "C2/m", "property": "refractive index and optical absorption", "method": {"name": "r²SCAN by independent particles, moved to HSE06's gap, without excitons, local fields, phonons or spin–orbit coupling", "program": "dft", "known_error": "In our tests on 54 crystals with direct gaps over 1.2 eV, it missed the refractive index measured below the gap by 3% on average, while Abbe numbers were about a quarter too high, and absorption near the edge was often only half the measured."}, "notes": ["The onsets share the error of HSE06's gap. In our tests on 80 compounds of Cu or Ag, HSE06 missed the measured gap by 0.35 eV on average, and was usually too narrow.", "Coordinates of k are in the reciprocal axes of the conventional cell.", "The remaining notes are on the crystal's structure and ground state.", "r²SCAN puts Cu's and Ag's filled d levels too high, so such a compound's gap is typically 1 to 2 eV too narrow, and can close."], "caution": "Some of these results are doubtful; see the notes after them.", "values": {"refractive_index_at_long_wavelengths": 2.1, "electronic_permittivity": 4.41, "refractive_index_at_589_nm": 2.29, "refractive_index_at_589_nm_by_polarisation": {"at 33° from a": 2.18, "at 27° from c": 2.3, "along b": 2.37}, "birefringence_at_long_wavelengths": 0.124, "birefringence_at_589_nm": 0.197, "abbe_number": null, "onset_of_direct_absorption_at_1_per_μm_eV": 2.3, "onset_above_band_gap_eV": 0.53, "onset_of_direct_absorption_at_10_per_μm_eV": 2.9, "direct_absorption_at_589_nm_per_μm": 0, "efficiency_of_an_ideal_solar_cell_0.5_μm_thick_by_direct_absorption_percent": 12.2}, "structure": {"cell": {"a": 6.181, "b": 10.077, "c": 5.788, "beta": 95.71}, "sites": [["Ag", "2a", 0, 0, 0], ["Ag", "4g", 0, 0.3627, 0], ["Ag", "4h", 0, 0.2139, 0.5], ["Au", "2d", 0, 0.5, 0.5], ["F", "4i", 0.2139, 0, 0.6352], ["F", "8j", 0.1969, 0.1761, 0.194]], "relaxed_in": "r²SCAN", "starting_structure": "a calculated one from the Alexandria database"}, "ground_state": {"method": "r²SCAN", "program": "dft", "energy_above_hull_meV_per_atom": 44, "magnetic_order": "none"}, "notes_on_the_results": {"notes": ["Every transition is moved up by 1.22 eV, which makes the least direct gap 2.15 eV, as in HSE06. The band gap in HSE06 is 1.77 eV, and without phonons nothing is absorbed between the two.", "The transition across r²SCAN's least direct gap, at a point near k = (0.08, 0, 0.18), is forbidden or nearly so: its Kane energy 2|p|²/m is under 0.01 eV. No transition at that point up to 3.0 eV higher has a mean Kane energy of 1 eV.", "Some polarisation reaches 1 per μm at 2.22 eV, and at 2.54 eV all of them do, a spread of 0.32 eV. The first polarisation lies along b and the last at 23° from c, 90° apart.", "Up to 9 eV, the mean ε₂, smoothed, has a peak of 3.7 at 4.2 eV.", "The mean index rises by 0.1929 from 656 to 486 nm, for an Abbe number of 6.7, which doesn't count, since the crystal absorbs at or near those wavelengths.", "Sunlight (AM1.5G) offers 20.4 mA/cm² above the band gap of 1.77 eV, of which a film 500 nm thick on a mirror, with no reflection at its front, absorbs 9.2 by direct transitions. With only the radiative loss of a perfect absorber with that gap, a film's efficiency would be 12.2%. With so indirect a gap a real film also absorbs with a phonon's help, as silicon does, and could be far more efficient. That is as uncertain as the absorption near the edge.", "The shift exceeds the gap that it corrects, so the strength of the absorption near the edge is uncertain. If p, d or f levels of Au form a band edge, spin–orbit coupling mixes them, which can brighten a weak or forbidden transition, though not one that parity forbids, and can shrink the spread between polarisations."]}, "run_times": {"this_property": ["HSE06 single point with band energies (12 atoms, 90 k-points, bands at 5 k-points): 36 s on 16 vCPUs (AMD EPYC).", "r²SCAN single point with independent-particle optics, 2 runs (12 atoms, 192 k-points): 27 s (1 k-point for the optics, 17 empty bands) and 10 min (39 empty bands) on 4 vCPUs (AMD EPYC).", "Together these used 53 vCPU-minutes."]}}